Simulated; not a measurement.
{"formula": "VZn2", "space_group": "I4/mmm", "property": "relaxed structure and formation energy", "method": {"name": "r²SCAN", "program": "dft", "known_error": "On magnetic metals in our tests, it missed measured formation enthalpies by 0.08 eV per atom and volumes by 2% on average. Its competing phases and elements may have used any of our builds. Put on one zero, their energies agreed within 0.13 meV per atom in nine of ten, but about one magnetic run in fifty ended in another state."}, "notes": ["A learned potential took the relaxation's first steps, and DFT finished it. No distortion of lower symmetry was looked for, except any that an order of spins or orbitals brings, so the crystal may be unstable against one.", "In our tests the cohesive energies of 22 transition metals missed by 0.4 eV per atom on average, and a compound carries its elements' errors in proportion.", "The states at the Fermi level are averaged over about 0.1 eV.", "The formation energy is relative to bcc V and hcp Zn.", "r²SCAN's large moments on V made several metals' volumes over 5% too large in our tests."], "caution": "Some of these results are doubtful; see the notes after them.", "structure": {"cell": {"a": 2.627, "c": 12.012}, "sites": [["V", "2a", 0, 0, 0], ["Zn", "4e", 0, 0, 0.3327]], "relaxed_in": "r²SCAN", "before_relaxation": {"source": "a calculated one from the Alexandria database", "space_group": "I4/mmm", "cell": {"a": 2.621, "c": 12.127}, "sites": [["V", "2a", 0, 0, 0], ["Zn", "4e", 0, 0, 0.3349]]}}, "values": {"formation_energy_eV_per_atom": -0.12, "energy_above_hull_meV_per_atom": 1, "cohesive_energy_eV_per_atom": 2.66, "band_gap_eV": 0.0, "states_at_fermi_level_per_eV_per_atom": 0.31, "unenhanced_sommerfeld_coefficient_mJ_per_K2_per_mol_of_atoms": 0.73, "density_g_per_cm3": 7.28, "volume_Å3_per_atom": 13.82, "magnetic_order": "antiferromagnetic", "kind_of_order_is_decided_in_this_method": true, "net_moment_μB_per_formula_unit": 0.0, "dimensions_of_bonding": 3, "is_polar": false, "nearest_neighbours_Å": {"V–V": 2.63, "Zn–Zn": 2.63}, "neighbours": {"V": "4 V at 2.63 Å and 8 Zn at 2.74 Å [cuboctahedron]", "Zn": "8 Zn (4 at 2.63 and 4 at 2.72 Å) and 4 V at 2.74 Å [cuboctahedron]"}, "lowest_mixture_of_other_formulas": [{"formula": "V2Zn3", "space_group": "I4/mmm", "share_of_atoms": 0.556, "formation_energy_eV_per_atom": -0.134, "structure_is_from": "Alexandria"}, {"formula": "VZn3", "space_group": "Pm-3m", "share_of_atoms": 0.444, "formation_energy_eV_per_atom": -0.106, "structure_is_from": "the Materials Project"}], "energy_above_that_mixture_meV_per_atom": 1}, "notes_on_the_results": {"notes": ["The hull is built from a list of measured and predicted phases of these elements, in the same method. Most of those were relaxed by a learned potential and then loosely by DFT, which in a few left the potential's cell as it was. Where a further search of such a phase's structure and magnetic order ended lower and lowers the hull, that result counts.", "Another structure of this formula, one built by analogy with a form of TaZn₂, in space group P6_3/mmc, lies 32 meV per atom above the crystal.", "The relaxed crystal is itself among the listed phases, one from Alexandria.", "Only some starts reach its moments, and DFT often gives such a metal moments that the real one lacks, so this one's may not be real.", "In its magnetic order, a distortion strains the crystal by up to 1.0%, which is averaged out in the structure that is given."]}, "run_times": {"relaxation_and_ground_state": ["The learned potential PET-OMat, first guess at the structure, which DFT may not use (3 atoms): 6 s on 4 vCPUs (AMD EPYC).", "r²SCAN single point, 13 runs: from 5 s (3 atoms, 1,125 k-points, light settings) to 18 s (6 atoms, 1,080 k-points, spin-polarised) on 4 vCPUs (AMD EPYC), summing to 1.9 min.", "r²SCAN relaxation, 2 runs (3 atoms, 1,125 k-points, spin-polarised): 12 s (5 steps) and 16 s (7 steps) on 4 vCPUs (AMD EPYC).", "r²SCAN relaxation, 6 runs: from 8 s (6 atoms, 480 k-points, spin-polarised, 6 steps) to 22 s (3 atoms, 5,400 k-points, spin-polarised, 5 steps) on 16 vCPUs (AMD EPYC), summing to 86 s.", "r²SCAN single point with band energies (6 atoms, 1,080 k-points, bands at 415 k-points, spin-polarised): 13 s on 16 vCPUs (AMD EPYC).", "Together these used 36 vCPU-minutes."]}}